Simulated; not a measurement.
{"formula": "Cs2Sb3O(PO4)3", "space_group": "P-1", "property": "spin–orbit splittings at the band edges", "method": {"name": "r²SCAN with spin–orbit coupling", "program": "dft", "known_error": "In our tests on 11 semiconductors with no atom heavier than tellurium, r²SCAN's split-off energies were typically 5% under the measured ones (in Carrier and Wei, arXiv:cond-mat/0403409), while its gaps are usually too narrow, and its spin splittings have had only one test against measurement (Sakano et al., arXiv:1205.3005)."}, "notes": ["The bands, and so the gap, were made self-consistent with spin–orbit coupling, with no atom moved.", "The crystal has an inversion, which with time reversal keeps every level twofold, so no band's spins are split.", "Coordinates of k are in the reciprocal axes of the conventional cell.", "The remaining notes are on the crystal's structure and ground state.", "The gap in r²SCAN is typically 20 to 30% too narrow, by our tests."], "structure": {"cell": {"a": 7.362, "b": 9.693, "c": 11.698, "alpha": 98.72, "beta": 105.05, "gamma": 109.04}, "sites": [["Cs", "2i", 0.0213, 0.1328, 0.2084], ["Cs", "2i", 0.3687, 0.6242, 0.5828], ["Sb", "2i", 0.0715, 0.4047, 0.8105], ["Sb", "2i", 0.3723, 0.1243, 0.6326], ["Sb", "2i", 0.4902, 0.7339, 0.9571], ["P", "2i", 0.0232, 0.2163, 0.5406], ["P", "2i", 0.3317, 0.5321, 0.1659], ["P", "2i", 0.3928, 0.9531, 0.1454], ["O", "2i", 0.0107, 0.3534, 0.6237], ["O", "2i", 0.0937, 0.1192, 0.6267], ["O", "2i", 0.1693, 0.535, 0.23], ["O", "2i", 0.1821, 0.2711, 0.4804], ["O", "2i", 0.193, 0.8765, 0.5479], ["O", "2i", 0.2457, 0.8886, 0.2095], ["O", "2i", 0.2469, 0.6104, 0.8159], ["O", "2i", 0.2675, 0.5621, 0.0398], ["O", "2i", 0.3329, 0.8695, 0.0092], ["O", "2i", 0.3493, 0.3797, 0.1606], ["O", "2i", 0.3947, 0.0532, 0.7867], ["O", "2i", 0.4295, 0.1218, 0.1533], ["O", "2i", 0.4612, 0.3428, 0.7514]], "relaxed_in": "r²SCAN", "starting_structure": "a measured one from the Crystallography Open Database"}, "values": {"r²SCAN_gap_without_the_coupling_eV": 4.31, "r²SCAN_gap_with_the_coupling_eV": 4.27, "valence_top_at": "Γ", "conduction_bottom_at": "near k = (0.35, −0.29, 0.29)", "valence_spin_splitting_meV": 0, "valence_spin_splitting_coefficient_α_eV_Å": 0, "conduction_spin_splitting_meV": 0, "conduction_spin_splitting_coefficient_α_eV_Å": 0}, "ground_state": {"method": "r²SCAN", "program": "dft", "energy_above_hull_meV_per_atom": 0, "magnetic_order": "none"}, "notes_on_the_results": {"notes": ["Without the coupling, neither edge is a threefold level that lies clear of the other bands, so no split-off energy is given."]}, "run_times": {"this_property": ["r²SCAN+SOC single point with band energies (42 atoms, 18 k-points, with a search for the band edges over many further k-points): 50 s on 16 vCPUs (AMD EPYC)."]}}